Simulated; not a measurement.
{"material": "amorphous Hf₃₁Zr₂₄Mg₂₃Al₂₂ oxide", "nominal_atomic_percent": {"Al": 8.27, "Hf": 11.65, "Mg": 8.65, "O": 62.41, "Zr": 9.02}, "how_its_cells_were_made": "The learned potential PET-MAD-S 1.6 cooled 6 melts of about 98 atoms (starting temperature 4100 to 4400 K) at 91 to 97 K/ps, with its pressure corrected to DFT's, to 45% of their starting temperature, and then to 300 K in a few ps. VASP, in r²SCAN+rVV10 without spin, then relaxed each glass's atoms and volume at 0 K. Springs kept the hot anions from pairing. So fast a quench leaves more disorder than a real glass has, and the composition may really crystallise or unmix.", "cell": "Number 2 of 6. One cell's values scatter about the glass's.", "atoms_in_the_cell": {"Al": 8, "Hf": 11, "Mg": 8, "O": 60, "Zr": 9}, "structure": {"method": "A learned potential's quench, last relaxed in r²SCAN+rVV10 by our DFT code.", "cubic_cell_side_angstrom": 10.556, "positions_angstrom": {"Al": [[9.72, 4.54, 0.24], [6.1, 3.66, 9.81], [0.59, 0.53, 1.5], [6.91, 3.02, 5.26], [9.07, 7.82, 7.54], [4.82, 9.36, 4.47], [7.06, 8.13, 10.4], [7.7, 8.29, 5.14]], "Hf": [[1.85, 5.2, 4.86], [10.54, 3.54, 2.95], [8.61, 6.89, 2.3], [0.25, 2.05, 9.56], [8.81, 0.84, 4.0], [1.47, 8.11, 3.41], [5.24, 0.47, 9.94], [7.5, 3.03, 2.01], [5.05, 5.79, 1.55], [3.17, 2.88, 0.02], [3.61, 10.39, 2.13]], "Mg": [[1.51, 6.15, 1.19], [4.74, 6.42, 5.17], [7.11, 9.75, 2.09], [6.01, 0.72, 6.49], [1.69, 1.37, 4.85], [9.0, 5.61, 5.56], [8.25, 0.88, 10.5], [8.32, 3.25, 7.91]], "O": [[7.77, 1.05, 2.06], [5.0, 5.6, 6.99], [5.58, 7.44, 9.46], [4.47, 3.96, 9.28], [0.01, 7.41, 2.05], [1.58, 10.06, 6.22], [10.11, 0.07, 0.14], [3.37, 8.82, 3.61], [9.83, 3.91, 9.03], [6.82, 9.9, 0.04], [3.78, 4.36, 5.05], [8.68, 9.24, 6.45], [1.54, 9.87, 2.26], [6.22, 4.21, 0.92], [8.22, 7.68, 9.11], [3.64, 1.53, 9.06], [7.45, 1.31, 5.36], [8.64, 3.0, 3.65], [3.06, 8.93, 7.99], [3.67, 4.02, 1.68], [5.6, 2.74, 6.53], [2.11, 6.24, 3.11], [1.73, 3.54, 9.31], [4.39, 1.52, 1.06], [1.58, 1.67, 0.6], [8.28, 6.88, 4.18], [9.15, 2.77, 0.61], [1.84, 4.55, 6.8], [2.15, 6.68, 8.53], [8.16, 9.49, 3.79], [10.26, 1.14, 5.41], [5.91, 8.18, 5.15], [8.58, 8.5, 1.0], [10.39, 6.17, 10.18], [4.04, 9.56, 0.27], [6.06, 3.06, 3.63], [0.47, 8.01, 5.04], [10.27, 6.45, 7.1], [10.49, 8.79, 8.24], [1.76, 3.33, 3.87], [6.66, 2.01, 9.91], [1.14, 0.89, 8.28], [5.33, 10.49, 8.08], [1.61, 8.28, 0.09], [2.82, 6.92, 5.64], [0.67, 4.33, 1.25], [8.71, 4.96, 1.73], [10.44, 4.97, 4.38], [9.12, 1.39, 8.4], [5.17, 5.83, 3.39], [4.41, 10.51, 5.69], [7.76, 6.94, 6.63], [3.19, 1.29, 3.49], [8.0, 4.04, 6.16], [10.53, 1.42, 2.86], [2.85, 2.1, 6.36], [3.43, 6.45, 0.6], [5.41, 10.04, 2.94], [6.66, 7.11, 1.33], [7.19, 4.62, 8.88]], "Zr": [[3.39, 7.91, 9.73], [0.81, 5.24, 8.37], [3.22, 0.33, 7.37], [6.47, 6.28, 8.02], [10.26, 8.33, 10.35], [1.62, 8.0, 6.81], [10.19, 0.1, 7.11], [3.98, 3.12, 3.43], [3.88, 3.67, 7.09]]}}, "density": {"method": "The volume that VASP's r²SCAN+rVV10 gave after the learned potential's quench.", "known_error": "It was 4% from the measured density (root mean square) in 45 oxide glasses and dense films.", "g_per_cm3": 5.87}, "thermal_conductivity": {"method": "Calculated by the harmonic theory of Allen and Feldman, in r²SCAN+rVV10 without spin, by our plane-wave PAW DFT code. That relaxed the cell's atoms again at its volume, to 0.003 eV/Å, and found its force constants by perturbation theory, at 500 eV and Γ. They were interpolated to 4×4×4 wavevectors, with the long-ranged forces of the Born charges. A mode's diffusivity sums its couplings to the others by the heat flux, and we gave that sum's delta function a Gaussian's standard deviation of 1.3 meV, which is four spacings of the lower half of the modes. The modes have Bose–Einstein statistics, and the structure is frozen at every temperature. Anharmonicity, the long free paths of sound waves, any electrons' heat and a film's interfaces are left out.", "known_error": "It usually reads low, and it failed its check on films. For about 55 bulk oxide glasses at room temperature, it gave a median 0.8 of the measured value, and 0.65 to 1.1 for eight in ten. About a quarter of those were measured as diffusivities, which we multiplied by our own heat capacities. For 19 oxide and nitride films the median was 0.8 too, but that range was 0.5 to 1.6, and it predicted the changes between one laboratory's films no better than assuming none. In–Zn and In–Ga–Zn oxides read 0.45 to 0.75, and no oxide of Hf or Zr could be checked. Other temperatures are nearly unchecked, and the cold values can be much lower still, as Si₃N₄'s was at 100 K.", "at_300_k_w_per_m_k": 0.914, "along_x_y_and_z_at_300_k_w_per_m_k": [0.889, 0.896, 0.958], "by_temperature_w_per_m_k": {"100 K": 0.424, "150 K": 0.607, "200 K": 0.743, "250 K": 0.843, "300 K": 0.914, "400 K": 1.01, "500 K": 1.06, "600 K": 1.09}}, "dielectric_response": {"method": "Perturbation theory in r²SCAN+rVV10 by our DFT code, on a shifted 2×2×2 mesh, with the ions' part from the harmonic modes at Γ. One soft mode can dominate that part in a cell.", "known_error": "These weren't themselves checked against measurements. In 356 oxide cells both constants were a median 2% above those of a method in VASP, whose static constant erred by about 25% against measured oxides. That one was 1.6 to 1.8 times too high for five of nine films with much La or Zr, and only 0.4 to 0.6 of the four highest measured constants, those of Nb₂O₅, SrTa₂O₆, LaLuO₃ and a bismuth borate.", "electronic_dielectric_constant": 3.76, "static_dielectric_constant": 16.9, "mean_born_charges_e": {"Al": 2.86, "Hf": 4.61, "Mg": 2.19, "O": -2.27, "Zr": 4.97}}, "run_times": ["r²SCAN+rVV10 relaxation, perturbation theory with a field and Allen–Feldman sums in our DFT code (96 atoms): 576 s on 16 vCPUs (AMD EPYC)."]}